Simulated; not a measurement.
{"formula": "Ca3Al2N4", "space_group": "P2_1/c", "property": "electric field gradients and quadrupole couplings", "method": {"name": "r²SCAN", "program": "dft", "known_error": "In our tests on 74 crystals, 83 quadrupole couplings of various elements lay typically 10% from the measured ones, and within 25% four times in five, though small ones can be far off."}, "notes": ["The gradients are for atoms at rest. Vzz is the tensor's principal value of largest size. A coupling is the size of eQVzz/h, for the isotope's tabulated quadrupole moment Q (Stone, IAEA, INDC(NDS)-0833, 2021). A site's number counts its element's sites in the structure's order.", "The remaining notes are on the crystal's structure and ground state.", "The gap in r²SCAN is typically 20 to 30% too narrow, by our tests."], "caution": "Some of these results are doubtful; see the notes after them.", "values": {"sites": {"Ca1": {"Vzz_1e21_V_per_m2": 3.21, "asymmetry": 0.3, "isotope": "43Ca", "quadrupole_coupling_size_MHz": 3.16, "highest_NQR_line_MHz": 0.671}, "Ca2": {"Vzz_1e21_V_per_m2": 5.8, "asymmetry": 0.14, "isotope": "43Ca", "quadrupole_coupling_size_MHz": 5.72, "highest_NQR_line_MHz": 1.22}, "Ca3": {"Vzz_1e21_V_per_m2": 4.86, "asymmetry": 0.82, "isotope": "43Ca", "quadrupole_coupling_size_MHz": 4.8, "highest_NQR_line_MHz": 0.954}, "Al1": {"Vzz_1e21_V_per_m2": 2.59, "asymmetry": 0.3, "Vzz_axis": "at 82° to its shortest bond (to N)", "isotope": "27Al", "quadrupole_coupling_size_MHz": 9.18, "highest_NQR_line_MHz": 2.71}, "Al2": {"Vzz_1e21_V_per_m2": -1.5, "asymmetry": 0.51, "Vzz_axis": "at 65° to its shortest bond (to N)", "isotope": "27Al", "quadrupole_coupling_size_MHz": 5.3, "highest_NQR_line_MHz": 1.52}, "N1": {"Vzz_1e21_V_per_m2": 1.61, "asymmetry": 0.81, "isotope": "14N", "quadrupole_coupling_size_MHz": 0.796, "highest_NQR_line_MHz": 0.757}, "N2": {"Vzz_1e21_V_per_m2": 0.58, "asymmetry": 0.81, "isotope": "14N", "quadrupole_coupling_size_MHz": 0.289, "highest_NQR_line_MHz": 0.275}, "N3": {"Vzz_1e21_V_per_m2": -1.22, "asymmetry": 0.33, "isotope": "14N", "quadrupole_coupling_size_MHz": 0.603, "highest_NQR_line_MHz": 0.502}, "N4": {"Vzz_1e21_V_per_m2": -1.22, "asymmetry": 0.9, "isotope": "14N", "quadrupole_coupling_size_MHz": 0.602, "highest_NQR_line_MHz": 0.586}}}, "structure": {"cell": {"a": 9.542, "b": 5.779, "c": 9.525, "beta": 111.7}, "sites": [["Ca", "4e", 0.0345, 0.1532, 0.1709], ["Ca", "4e", 0.3173, 0.6199, 0.8994], ["Ca", "4e", 0.4493, 0.0954, 0.8154], ["Al", "4e", 0.1192, 0.6107, 0.1086], ["Al", "4e", 0.2414, 0.1428, 0.9886], ["N", "4e", 0.1011, 0.1017, 0.4482], ["N", "4e", 0.1994, 0.011, 0.7981], ["N", "4e", 0.2032, 0.5983, 0.6056], ["N", "4e", 0.4384, 0.2383, 0.5632]], "relaxed_in": "r²SCAN", "starting_structure": "a measured one from the Crystallography Open Database"}, "ground_state": {"method": "r²SCAN", "program": "dft", "energy_above_hull_meV_per_atom": 0, "magnetic_order": "none"}, "notes_on_the_results": {"notes": ["By Löwdin's projections, Al1's p orbital along the axis of Vzz holds 0.51 electrons, and the two across it 0.53 each on average; Al2's p orbital along the axis of Vzz holds 0.52 electrons, and the two across it 0.52 each on average. These counts move charge from anions to cations, so they compare only between sites with like neighbours, and to about 0.03 electron. In our tests an imbalance of under 0.2 electron followed the gradient poorly.", "Where the asymmetry is near 1, Vzz's sign and axis say little."]}, "run_times": {"this_property": ["r²SCAN single point with electric field gradients (36 atoms, 96 k-points): 11 s on 16 vCPUs (AMD EPYC).", "r²SCAN single point (36 atoms, 96 k-points): 26 s on 16 vCPUs (AMD EPYC).", "Together these used 9.9 vCPU-minutes."]}}